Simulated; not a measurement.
{"formula": "InS", "space_group": "Immm", "property": "spin–orbit splittings at the band edges", "method": {"name": "r²SCAN with spin–orbit coupling", "program": "dft", "known_error": "In our tests on 11 semiconductors with no atom heavier than tellurium, r²SCAN's split-off energies were typically 5% under the measured ones (in Carrier and Wei, arXiv:cond-mat/0403409), while its gaps are usually too narrow, and its spin splittings have had only one test against measurement (Sakano et al., arXiv:1205.3005)."}, "notes": ["The bands, and so the gap, were made self-consistent with spin–orbit coupling, with no atom moved.", "The crystal has an inversion, which with time reversal keeps every level twofold, so no band's spins are split.", "Coordinates of k are in the reciprocal axes of the conventional cell.", "The remaining notes are on the crystal's structure and ground state.", "The gap in r²SCAN+rVV10 is typically 20 to 30% too narrow, by our tests."], "caution": "The crystal's structure or ground state is in some doubt; see the notes after the results.", "structure": {"cell": {"a": 3.902, "b": 5.578, "c": 9.54}, "sites": [["In", "4i", 0, 0, 0.1451], ["S", "4j", 0.5, 0, 0.312]], "relaxed_in": "r²SCAN+rVV10", "starting_structure": "a calculated one from the Alexandria database"}, "values": {"r²SCAN_gap_without_the_coupling_eV": 1.79, "r²SCAN_gap_with_the_coupling_eV": 1.79, "valence_top_at": "near k = (0.5, 0.5, 0.5)", "conduction_bottom_at": "near k = (0, 0, 0.62)", "valence_spin_splitting_meV": 0, "valence_spin_splitting_coefficient_α_eV_Å": 0, "conduction_spin_splitting_meV": 0, "conduction_spin_splitting_coefficient_α_eV_Å": 0}, "measured": ["Measured on InS (β, orthorhombic, Pnnm): band gap 2.07 eV (indirect).", "Measured on InS (orthorhombic, Pnnm): band gap 2.11 eV (single crystal, 10 K, optical absorption)."], "ground_state": {"method": "r²SCAN+rVV10", "program": "dft", "energy_above_hull_meV_per_atom": 21, "magnetic_order": "none"}, "notes_on_the_results": {"notes": ["Without the coupling, neither edge is a threefold level that lies clear of the other bands, so no split-off energy is given.", "The remaining notes are on the crystal's structure and ground state.", "The crystal's relaxation began in space group C2/m with 4 atoms in the primitive cell, and ended within 0.03 Å of the higher symmetry of space group Immm.", "The crystal's strongest bonds, judged by their lengths, formed layers before its relaxation, and now form a three-dimensional network.", "The crystal lies 21 meV per atom above another structure of this formula, a measured one (COD 1540925) in space group Pnnm."]}, "run_times": {"this_property": ["r²SCAN single point, 2 runs (4 atoms): 4 s (80 k-points) and 6 s (384 k-points) on 4 vCPUs (AMD EPYC).", "r²SCAN single point with band energies, 3 runs (4 atoms, 80 k-points): from 4 s (bands at 22 k-points) to 7 s (bands at 164 k-points) on 4 vCPUs (AMD EPYC), summing to 16 s.", "r²SCAN+SOC single point with band energies (4 atoms, 80 k-points, with a search for the band edges over many further k-points): 7 s on 16 vCPUs (AMD EPYC).", "Together these used 3.6 vCPU-minutes."]}}